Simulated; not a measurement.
{"formula": "InCrF4", "space_group": "C2/c", "property": "band gap", "method": {"name": "HSE06, without phonons or spin–orbit coupling", "program": "dft", "known_error": "In our tests on 44 magnetic insulators of 3d metals, HSE06 missed the measured gap, mostly an edge of absorption, by 0.7 eV on average, and was usually too wide."}, "notes": ["HSE06 with spin–orbit coupling isn't set up here for magnets.", "Spin–orbit coupling, which is left out, may change this gap.", "The remaining notes are on the crystal's structure and ground state.", "r²SCAN+U can choose the wrong magnetic order, or give one to a crystal that really has none."], "values": {"band_gap_eV": 2.03, "gap_type": "direct", "valence_top_at": "Γ", "conduction_bottom_at": "Γ", "least_direct_gap_eV": 2.03, "band_gap_with_spin_orbit_eV": null, "sizes_of_the_largest_moments_within_atomic_spheres_μB": {"Cr": 2.41}}, "structure": {"cell": {"a": 13.374, "b": 5.002, "c": 5.362, "beta": 107.07}, "sites": [["In", "4e", 0, 0.2323, 0.25], ["Cr", "4c", 0.25, 0.25, 0], ["F", "8f", 0.1119, 0.3842, 0.9264], ["F", "8f", 0.2099, 0.05, 0.6774]], "relaxed_in": "r²SCAN+U (U = 1 eV on Cr)", "starting_structure": "a calculated one from the Alexandria database"}, "ground_state": {"method": "r²SCAN+U", "program": "dft", "energy_above_hull_meV_per_atom": 0, "band_gap_eV": 1.2, "magnetic_order": "antiferromagnetic"}, "run_times": {"this_property": ["HSE06 single point with band energies (12 atoms, 48 k-points, bands at 1 k-point, spin-polarised): 34 s on 16 vCPUs (AMD EPYC)."]}}